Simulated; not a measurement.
{"formula": "LiAc4Ti3O12", "space_group": "P-1", "property": "relaxed structure and formation energy", "method": {"name": "r²SCAN+U (U = 1.4 eV on Ti)", "program": "dft", "known_error": "On oxides and halides with a U in our tests, it missed measured formation enthalpies by 0.03 eV per atom and volumes by 1% on average."}, "notes": ["A learned potential took the relaxation's first steps, and DFT finished it. No distortion of lower symmetry was looked for, except any that an order of spins or orbitals brings, so the crystal may be unstable against one.", "The values with spin–orbit coupling rest on a further run, with no atom moved and the spins started along c. All the others leave it out.", "The hull is built from a list of measured and predicted phases of these elements, in the same method. Most of those were relaxed by a learned potential and then loosely by DFT, which in a few left the potential's cell as it was.", "The energies of the metals with a U, and of O₂, F₂ and Cl₂, each have a shift that is fitted to measured formation enthalpies.", "A label such as Ac1 counts that element's sites, in the structure's order.", "The formation energy is relative to bcc Li, fcc Ac, Ti's fitted energy and O₂'s fitted energy.", "Our list of phases has no other structure of this formula, so none was compared.", "Actinium has no stable isotope, so this crystal is radioactive.", "In our tests on six oxides and oxyhalides of Ti or V with one d electron, the gap in r²SCAN with a U was 0.1 to 0.7 eV too narrow in three, but about 0.8 too wide in the three whose measured gaps are only 0.1 to 0.2 eV.", "r²SCAN+U can choose the wrong magnetic order, or give one to a crystal that really has none.", "A U can give moments to a compound with one d electron that really has none, as it does the metal SrVO₃, and VO₂, whose ions really pair."], "caution": "Some of these results are doubtful; see the notes after them.", "structure": {"cell": {"a": 5.63, "b": 5.691, "c": 7.965, "alpha": 89.87, "beta": 90.7, "gamma": 89.82}, "sites": [["Li", "1a", 0, 0, 0], ["Ac", "2i", 0.0098, 0.4988, 0.2391], ["Ac", "2i", 0.4876, 0.9963, 0.7616], ["Ti", "1b", 0, 0, 0.5], ["Ti", "1e", 0.5, 0.5, 0], ["Ti", "1h", 0.5, 0.5, 0.5], ["O", "2i", 0.0068, 0.0601, 0.7369], ["O", "2i", 0.2287, 0.7328, 0.5339], ["O", "2i", 0.2552, 0.7353, 0.9736], ["O", "2i", 0.2683, 0.2241, 0.4674], ["O", "2i", 0.2636, 0.2581, 0.027], ["O", "2i", 0.4983, 0.4463, 0.75]], "relaxed_in": "r²SCAN+U (U = 1.4 eV on Ti)", "before_relaxation": {"source": "a guess, made by putting other elements into another crystal's structure, and relaxing or resizing it with learned potentials", "space_group": "P-1", "cell": {"a": 5.593, "b": 5.646, "c": 7.912, "alpha": 90.11, "beta": 90.06, "gamma": 90.15}, "sites": [["Li", "1a", 0, 0, 0], ["Ac", "2i", 0.0066, 0.5004, 0.241], ["Ac", "2i", 0.4901, 0.9972, 0.7596], ["Ti", "1b", 0, 0, 0.5], ["Ti", "1e", 0.5, 0.5, 0], ["Ti", "1h", 0.5, 0.5, 0.5], ["O", "2i", 0.0194, 0.0508, 0.7404], ["O", "2i", 0.2435, 0.7398, 0.5192], ["O", "2i", 0.2443, 0.7308, 0.983], ["O", "2i", 0.2608, 0.2434, 0.4656], ["O", "2i", 0.2694, 0.2463, 0.0304], ["O", "2i", 0.4872, 0.4522, 0.7493]]}}, "values": {"formation_energy_eV_per_atom": -3.56, "energy_above_hull_meV_per_atom": 0, "band_gap_eV": 0.93, "density_g_per_cm3": 8.14, "volume_Å3_per_atom": 12.76, "magnetic_order": "antiferromagnetic", "kind_of_order_is_decided_in_this_method": true, "net_moment_μB_per_formula_unit": 0.0, "formation_energy_with_spin_orbit_eV_per_atom": -3.555, "band_gap_with_spin_orbit_eV": 0.93, "dimensions_of_bonding": 3, "is_polar": false, "nearest_neighbours_Å": {"Ti–O": 1.92, "Li–O": 2.09, "Ac–O": 2.52}, "neighbours": {"Li": "6 O (2 at 2.09, 2 at 2.10 and 2 at 2.12 Å) [LiO₆ octahedron]", "Ac1": "10 O at 2.52 to 2.96 Å [2 more O at 3.19 to 3.24 Å]", "Ac2": "11 O at 2.56 to 3.13 Å [1 more O at 3.25 Å]", "Ti1 and Ti2": "6 O at 1.92 to 2.02 Å [TiO₆ octahedron]", "Ti3": "6 O (2 at 2.01, 2 at 2.04 and 2 at 2.06 Å) [TiO₆ octahedron]", "O1": "1 Ti at 1.92 Å, 1 Li at 2.12 Å and 3 Ac (1 at 2.52, 1 at 2.73 and 1 at 2.96 Å)", "O2 and O4": "2 Ti at 2.00 to 2.06 Å (162° apart) and 3 Ac at 2.62 to 2.96 Å", "O3 and O5": "1 Ti at 1.93 Å, 1 Li at 2.09 to 2.10 Å and 4 Ac at 2.61 to 2.97 Å", "O6": "2 Ti at 2.01 and 2.02 Å (163° apart) and 4 Ac at 2.56 to 3.13 Å"}, "shortest_distances_of_other_pairs_Å": {"Li–Ac": 3.36, "Ac–Ti": 3.37, "Ac–Ac": 3.8, "Li–Ti": 3.98, "Ti–Ti": 3.98}, "lowest_mixture_of_other_formulas": [{"formula": "LiAc3Ti2O9", "space_group": "P-3m1", "share_of_atoms": 0.75, "formation_energy_eV_per_atom": -3.551, "structure_is_from": "Alexandria"}, {"formula": "AcTiO3", "space_group": "Pnma", "share_of_atoms": 0.25, "formation_energy_eV_per_atom": -3.566, "structure_is_from": "OQMD"}], "energy_above_that_mixture_meV_per_atom": -5}, "notes_on_the_results": {"notes": ["Through its 6 O, Li shares faces with 6 Ac, edges with 2 Ac, and corners with 6 Ti. Through its 10 O, Ac1 shares faces with 1 Li, 5 Ac and 3 Ti, edges with 1 Li, 1 Ac and 3 Ti, and corners with 8 Ac. Through its 11 O, Ac2 shares faces with 2 Li, 5 Ac and 4 Ti, edges with 1 Ac and 2 Ti, and corners with 10 Ac. Through its 6 O, Ti1 shares faces with 2 Ac, edges with 6 Ac, and corners with 2 Li and 4 Ti (Ti–O–Ti 162°). Through its 6 O, Ti2 shares faces with 8 Ac, and corners with 4 Li and 2 Ti (Ti–O–Ti 163°). Through its 6 O, Ti3 shares faces with 4 Ac, edges with 4 Ac, and corners with 6 Ti (Ti–O–Ti 162 to 163°).", "Occupations of the d shells' natural orbitals, out of 1 for each spin, with U = 1.4 eV on Ti: Ti1, majority 0.31, 0.27, 0.20, 0.17, 0.16 and minority 0.31, 0.27, 0.19, 0.17, 0.16; Ti2, 0.32, 0.28, 0.18, 0.17, 0.16 in both spins; Ti3, majority 0.89, 0.24, 0.22, 0.12 × 2 and minority 0.22, 0.21, 0.11 × 2, 0.09.", "The electrons with a U may settle in several states, and this is the lowest that a search found in this cell.", "Whether the band gap is direct is left open, since the calculated cell, of 40 atoms, is nearly 4 copies of a smaller one, whose bands it folds together."]}, "run_times": {"relaxation_and_ground_state": ["The learned potential PET-MAD, first guess at the structure, which DFT may not use (20 atoms): 11 s on 4 vCPUs (Intel Xeon).", "r²SCAN+U single point, 20 runs: from 22 s (20 atoms, 72 k-points, spin-polarised, light settings) to 7.2 min (40 atoms, 75 k-points, spin-polarised) on 16 vCPUs, summing to 38 min.", "r²SCAN+U search for the lowest filling of the orbitals (20 atoms, 12 k-points, spin-polarised, light settings): 6.1 min on 4 vCPUs (Intel Xeon).", "r²SCAN+U search for the lowest filling of the orbitals (40 atoms, 8 k-points, spin-polarised, light settings): 35 s on 16 vCPUs (Intel Xeon).", "r²SCAN+U relaxation, 4 runs: from 4.1 min (20 atoms, 72 k-points, 28 steps) to 24 min (40 atoms, 45 k-points, spin-polarised, 9 steps) on 16 vCPUs, summing to 59 min.", "r²SCAN+U single point with band energies, 4 runs (40 atoms, spin-polarised): from 2.2 min (36 k-points, bands at 14 k-points) to 9.2 min (75 k-points, bands at 197 k-points) on 16 vCPUs (Intel Xeon), summing to 20 min.", "r²SCAN+U+SOC single point with band energies (40 atoms, 36 k-points, bands at 14 k-points): 13 min on 32 vCPUs (Intel Xeon).", "Together these used 39 vCPU-hours."]}}